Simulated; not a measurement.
{"formula": "LiBaAlAs2", "space_group": "C2/m", "property": "orbital make-up of the electronic states", "method": {"name": "r²SCAN, with Löwdin's projections of the states", "program": "our DFT code", "known_error": "In our tests on 61 crystals, our DFT code and VASP agreed within 0.05 eV on a centre and 1 point on a share nine times in ten, but another choice of orbitals often changes a share by 10 to 60% of itself, and typically moves a centre by 0.1 eV, or by 0.3 for an early metal's d and 0.7 for a metal's p."}, "notes": ["Our DFT code projects the states on free atoms' orbitals, made orthogonal by Löwdin's method, and our own script averages over energy, so counts and shares are approximate.", "A shell's centre is the mean energy of the middle 80% of its filled states, over all its element's atoms, and its marks are the means around their 10% and 90% points. Its count includes its share of the bonds, so a formally empty shell has one too.", "Energies are from the valence-band top, and states are counted down to −17 eV. A shell may have gaps between its marks, so its centre is a mean and needn't be a level. Weight in a distant band can pull a mark far out, and the centre too.", "The shares of the highest filled and the lowest empty state are means over any states that are degenerate with them. Those within 0.3 eV can differ, since a flatter band nearby can outweigh that state.", "The rest of the states lies in shells that aren't named, such as most elements' outer s, or in no orbital, as between the atoms. Most metals' empty p shells aren't projected on, so their neighbours' counts and shares take in part of that weight.", "The empty d shell of Ba is projected on for the shares, and not for the counts.", "The d shell of Ba is wide enough to take in part of the neighbours' states, so its weight in the filled states can be too high.", "These states are calculated without spin–orbit coupling, which would split Ba 5p."], "structure": {"cell": {"a": 13.433, "b": 4.198, "c": 10.174, "beta": 122.48}, "sites": [["Li", "4i", 0.1486, 0, 0.432], ["Ba", "4i", 0.3213, 0, 0.8544], ["Al", "4i", 0.468, 0, 0.3253], ["As", "4i", 0.054, 0, 0.8343], ["As", "4i", 0.3371, 0, 0.4238]], "relaxed_in": "r²SCAN", "starting_structure": "a calculated one from the Alexandria database"}, "values": {"filled_shells": {"Ba 5p": {"electrons_per_atom": 6.0, "centre_eV": -13.58, "lower_mark_eV": -13.8, "upper_mark_eV": -12.9}, "Al 3p": {"electrons_per_atom": 1.9, "centre_eV": null, "lower_mark_eV": null, "upper_mark_eV": -1.7}, "As 4s": {"electrons_per_atom": 1.6, "centre_eV": -10.21, "lower_mark_eV": -11.2, "upper_mark_eV": -6.8}, "As 4p": {"electrons_per_atom": 4.5, "centre_eV": -1.98, "lower_mark_eV": -4.4, "upper_mark_eV": -0.6}}, "shares_within_0.3_eV_of_the_valence_band_top_percent": {"As 4p": 90, "Ba 5d": 6, "Al 3p": 1, "the rest": 3}, "shares_within_0.3_eV_of_the_conduction_band_bottom_percent": {"Ba 5d": 50, "Al 3p": 15, "As 4p": 11, "As 4s": 6, "the rest": 17}, "shares_of_the_highest_filled_state_percent": {"As 4p": 94, "Ba 5d": 2, "the rest": 3}, "shares_of_the_lowest_empty_state_percent": {"Ba 5d": 46, "Al 3p": 16, "As 4p": 13, "As 4s": 6, "the rest": 19}}, "ground_state": {"method": "r²SCAN", "program": "our DFT code", "energy_above_hull_meV_per_atom": 19, "magnetic_order": "none"}, "notes_on_the_results": {"notes": ["Part of Al 3p lies far down, among the s bands, which pull its lower mark down to −10.5 eV, and can pull its centre too, which comes out at −4.73 eV, so neither is given as a value.", "The highest energy at which Ba 5p holds most of the states is −13.27 eV, and the next band begins 1.75 eV above that.", "The remaining notes are on the crystal's structure and ground state.", "The crystal lies 19 meV per atom above another structure of this formula, one from our own calculations in space group I-4m2.", "At its size, the gap in r²SCAN is typically 20 to 40% too narrow, by our tests, and can be under half the real one."]}, "run_times": {"this_property": ["Our DFT code, r²SCAN single point with density of states, 2 runs (10 atoms, 7×7×7 k-mesh, 14×14×14 k-mesh for the density of states): 90 to 94 s each on 16 vCPUs (Intel Xeon).", "Of these, the runs added for the analysis of the shells (methods run: r²SCAN) used 25 vCPU-minutes.", "Of these, the runs added for the analysis of the band edges (methods run: r²SCAN) used 24 vCPU-minutes.", "A calculation may also rest on runs that weren't added for it."]}}